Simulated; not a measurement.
{"formula": "LiNiCl4", "space_group": "P-1", "property": "electric field gradients and quadrupole couplings", "method": {"name": "r²SCAN+U+rVV10 (U = 2.4 eV on Ni)", "program": "our DFT code", "known_error": "In our tests on 74 crystals, none a known magnet or with a U, 83 quadrupole couplings lay typically 10% from the measured ones, but small ones can be far off, and in four salts with nearly degenerate d orbitals Fe's Mössbauer splittings were mostly 1.6 to 3 times too large."}, "notes": ["The gradients are for atoms at rest. Vzz is the tensor's principal value of largest size. A coupling is the size of eQVzz/h, for the isotope's tabulated quadrupole moment Q (Stone, IAEA, INDC(NDS)-0833, 2021). A site's number counts its element's sites in the structure's order.", "The gradient at Ni is less sure than the known error says. In our repeats of gradients over 0.3 × 10²¹ V/m² that passed our other checks, our DFT code's and VASP's sizes differed by over a quarter at 17 of 48 sites of Ni and 12 of 44 of Ir, against 4% of all others.", "The gradients are those of the magnetic state, whose order, uneven filling of the orbitals or slight distortion can give a site a gradient or an asymmetry that the structure's symmetry forbids. Where it makes a site's atoms differ, the largest is given. An NQR line leaves out the hyperfine field of that order, which would split it.", "The remaining notes are on the crystal's structure and ground state.", "In our tests on five chlorides and bromides, the gap in r²SCAN with a U was up to 1.5 eV too narrow.", "r²SCAN+U+rVV10 can choose the wrong magnetic order, or give one to a crystal that really has none."], "caution": "Some of these results are doubtful; see the notes after them.", "structure": {"cell": {"a": 3.497, "b": 6.041, "c": 5.877, "alpha": 102.83, "beta": 102.25, "gamma": 90.99}, "sites": [["Li", "1a", 0, 0, 0], ["Ni", "1e", 0.5, 0.5, 0], ["Cl", "2i", 0.1288, 0.3939, 0.2358], ["Cl", "2i", 0.4086, 0.1488, 0.766]], "relaxed_in": "r²SCAN+U+rVV10 (U = 2.4 eV on Ni)", "starting_structure": "a calculated one from the Alexandria database"}, "values": {"sites": {"Li": {"Vzz_1e21_V_per_m2": -0.032, "asymmetry": 0.26, "isotope": "7Li", "quadrupole_coupling_size_MHz": 0.031, "highest_NQR_line_MHz": 0.016}, "Ni": {"Vzz_1e21_V_per_m2": 1.37, "asymmetry": 0.89, "isotope": "61Ni", "quadrupole_coupling_size_MHz": 5.36, "highest_NQR_line_MHz": 3.01}, "Cl1": {"Vzz_1e21_V_per_m2": 16.1, "asymmetry": 0.7, "Vzz_axis": "towards a neighbouring Ni", "isotope": "35Cl", "quadrupole_coupling_size_MHz": 31.8, "highest_NQR_line_MHz": 17.1}, "Cl2": {"Vzz_1e21_V_per_m2": 22.8, "asymmetry": 0.06, "Vzz_axis": "towards a neighbouring Ni", "isotope": "35Cl", "quadrupole_coupling_size_MHz": 45.0, "highest_NQR_line_MHz": 22.5}}}, "ground_state": {"method": "r²SCAN+U+rVV10", "program": "our DFT code", "energy_above_hull_meV_per_atom": 102, "magnetic_order": "antiferromagnetic"}, "notes_on_the_results": {"notes": ["By Löwdin's projections, Cl1's p orbital along the axis of Vzz holds 1.65 electrons, and the two across it 1.90 each on average; Cl2's p orbital along the axis of Vzz holds 1.58 electrons, and the two across it 1.95 each on average. These counts move charge from anions to cations, so they compare only between sites with like neighbours, and to about 0.03 electron. In our tests such counts followed large changes of a gradient, but not always those of about 10%.", "Where the asymmetry is near 1, Vzz's sign and axis say little.", "The remaining notes are on the crystal's structure and ground state.", "The electrons with a U may settle in several states, and this is the lowest that a search found in this cell."]}, "run_times": {"this_property": ["Our DFT code, r²SCAN+U+rVV10 single point with electric field gradients (12 atoms, 162 k-points, spin-polarised): 37 s on 16 vCPUs (Intel Xeon).", "Our DFT code, r²SCAN+U+rVV10 single point (12 atoms, 162 k-points, spin-polarised): 69 s on 16 vCPUs (Intel Xeon).", "Together these used 28 vCPU-minutes."]}}